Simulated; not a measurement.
{"formula": "Tl3PaPu2Se6", "space_group": "C2/m", "property": "orbital make-up of the electronic states", "method": {"name": "r²SCAN+rVV10, with Löwdin's projections of the states", "program": "our DFT code", "known_error": "In our tests on 61 crystals, our DFT code and VASP agreed within 0.05 eV on a centre and 1 point on a share nine times in ten, but another choice of orbitals often changes a share by 10 to 60% of itself, and typically moves a centre by 0.1 eV, or by 0.3 for an early metal's d and 0.7 for a metal's p."}, "notes": ["Our DFT code projects the states on free atoms' orbitals, made orthogonal by Löwdin's method, and our own script averages over energy, so counts and shares are approximate.", "A shell's centre is the mean energy of the middle 80% of its filled states, over all its element's atoms, and its marks are the means around their 10% and 90% points. Its count includes its share of the bonds, so a formally empty shell has one too.", "In reality the 5f states of Pa and Pu are much changed by spin–orbit coupling and by correlation, which are left out, so their figures are only a rough guide.", "Densities of states are of both spins, and are converged to about 5%, except beside narrow peaks and in dips. Those at the Fermi level are averaged over about 0.1 eV, so beside a steep edge they take in its tail.", "The rest of the states lies in shells that aren't named, such as most elements' outer s, or in no orbital, as between the atoms. Most metals' empty p shells aren't projected on, so their neighbours' counts and shares take in part of that weight.", "The d shells of Pa and Pu are wide enough to take in part of the neighbours' states, so their weight in the filled states and at the Fermi level can be too high.", "These states are calculated without spin–orbit coupling, which would split Se 4p and Tl 6p.", "The remaining notes are on the crystal's structure and ground state.", "One compound that might be among its lowest competing phases, PaPu₂Se₅ (structure by analogy, space group Pnma, with 32 atoms in its primitive cell), went uncalculated, so the energy above the hull may be too low.", "Few compounds of Pa have been made, so a missing competing phase is likelier than usual.", "A partly filled 5f shell has several states in r²SCAN, and a calculation can end in one that is up to 0.1 eV per atom above the lowest, with another gap and another ranking of the magnetic orders.", "The ground state's moments on protactinium and plutonium are the spins alone, without the orbital moments that spin–orbit coupling brings. The real moments on protactinium and plutonium, and their order, may be quite different, or they may vanish.", "r²SCAN puts the filled 5f levels of protactinium and plutonium too high and the empty ones too low, which can close a gap, and then makes its magnetic order unreliable.", "r²SCAN+rVV10 can give a metal moments that are too large, or that the real one lacks, and can choose the wrong order."], "structure": {"cell": {"a": 7.353, "b": 12.802, "c": 8.037, "beta": 107.91}, "sites": [["Tl", "2a", 0, 0, 0], ["Tl", "4g", 0, 0.3311, 0], ["Pa", "2d", 0, 0.5, 0.5], ["Pu", "4h", 0, 0.1665, 0.5], ["Se", "4i", 0.2451, 0, 0.7108], ["Se", "8j", 0.2314, 0.338, 0.7091]], "relaxed_in": "r²SCAN+rVV10", "starting_structure": "a calculated one from the Alexandria database"}, "values": {"filled_shells": {"Tl 6s": {"electrons_per_atom": 1.9, "centre_eV": -5.85, "lower_mark_eV": -7.2, "upper_mark_eV": -2.5}, "Tl 6p": {"electrons_per_atom": 0.9, "centre_eV": null, "lower_mark_eV": null, "upper_mark_eV": -2.9}, "Pa 6d": {"electrons_per_atom": 2.4, "centre_eV": null, "lower_mark_eV": null, "upper_mark_eV": -2.4}, "Pa 5f": {"electrons_per_atom": 1.8, "centre_eV": -1.3, "lower_mark_eV": -3.5, "upper_mark_eV": -0.3}, "Pu 6d": {"electrons_per_atom": 1.8, "centre_eV": null, "lower_mark_eV": null, "upper_mark_eV": -2.6}, "Pu 5f": {"electrons_per_atom": 5.5, "centre_eV": -0.89, "lower_mark_eV": -2.0, "upper_mark_eV": -0.3}, "Se 4p": {"electrons_per_atom": 4.4, "centre_eV": -3.62, "lower_mark_eV": -5.2, "upper_mark_eV": -2.6}}, "states_at_the_fermi_level_per_eV_per_atom": 0.69, "mean_states_per_eV_per_atom_in_ranges_from_the_fermi_level": {"−1.5 to 0 eV": 0.67, "−0.3 to 0 eV": 0.28, "0 to 0.3 eV": 0.36, "0 to 1.5 eV": 1.1}, "shares_at_the_fermi_level_percent": {"Pu 5f": 82, "Pa 5f": 9, "Pu 6d": 3, "Pa 6d": 3, "Se 4p": 2, "Tl 6p": 1, "the rest": 1}, "states_at_the_fermi_level_per_eV_per_atom_of_its_element": {"Tl 6s": 0.001, "Tl 6p": 0.036, "Pa 6d": 0.22, "Pa 5f": 0.72, "Pu 6d": 0.12, "Pu 5f": 3.4, "Se 4p": 0.022}}, "ground_state": {"method": "r²SCAN+rVV10", "program": "our DFT code", "energy_above_hull_meV_per_atom": 23, "magnetic_order": "ferromagnetic"}, "notes_on_the_results": {"notes": ["Part of Tl 6p lies far down, among the s bands, which pull its lower mark down to −13.6 eV, and can pull its centre too, which comes out at −5.28 eV, so neither is given as a value.", "Part of Pa 6d lies far down, among the s bands, which pull its lower mark down to −13.6 eV, and can pull its centre too, which comes out at −5.05 eV, so neither is given as a value.", "Part of Pu 6d lies far down, among the s bands, which pull its lower mark down to −13.8 eV, and can pull its centre too, which comes out at −5.40 eV, so neither is given as a value.", "Energies are from the Fermi level, and states are counted down to −12 eV, or −17 for Tl 6s, Tl 6p, Pa 6d, Pu 6d and Se 4p. A shell may have gaps between its marks, so its centre is a mean and needn't be a level. Weight in a distant band can pull a mark far out, and the centre too.", "Within 1.5 eV of the Fermi level the density of states, per eV and atom and averaged over about 0.1 eV, is highest (2.12) at +1.30 eV. Within 1.5 eV of the Fermi level it is lowest (0.13) at −0.20 eV."]}, "run_times": {"this_property": ["Our DFT code, r²SCAN+rVV10 single point with density of states (12 atoms, 180 k-points, 1,089-point k-mesh for the density of states, spin-polarised): 16 min on 16 vCPUs (Intel Xeon)."]}}